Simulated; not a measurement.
{"formula": "Ru2Rh3Pt4", "space_group": "C2/m", "property": "Bader charges", "method": {"name": "r²SCAN, with Bader's analysis of the density", "program": "our DFT code", "known_error": "In our tests on over 100 crystals, our DFT code's and VASP's mean charges of an element differed by 0.01 e in the median, and by about 0.3 e at most, in perchlorates, where our DFT code's match a calculation with all the electrons."}, "notes": ["A Bader charge is not an oxidation state: in a salt it's usually smaller, and in an alloy it also counts how the atoms share the space.", "Our own script averages the atoms' charges, and gives any maximum of the density on a bond between two like atoms of a non-metal or metalloid to those atoms.", "Electrons between the atoms, as in an electride, count as an atom's unless the density has a maximum there.", "The values leave out spin–orbit coupling."], "structure": {"cell": {"a": 11.551, "b": 3.838, "c": 6.143, "beta": 108.28}, "sites": [["Ru", "4i", 0.3281, 0, 0.0036], ["Rh", "2a", 0, 0, 0], ["Rh", "4i", 0.1136, 0, 0.6792], ["Pt", "4i", 0.2212, 0, 0.325], ["Pt", "4i", 0.448, 0, 0.6759]], "relaxed_in": "r²SCAN", "starting_structure": "a calculated one from the Alexandria database"}, "values": {"mean_charges_e": {"Ru": 0.37, "Rh": 0.1, "Pt": -0.26}, "mean_basin_volumes_Å3": {"Ru": 13.0, "Rh": 13.5, "Pt": 15.7}}, "ground_state": {"method": "r²SCAN", "program": "our DFT code", "energy_above_hull_meV_per_atom": 11, "magnetic_order": "none"}, "run_times": {"this_property": ["Our DFT code, r²SCAN single point with Bader charges (9 atoms, 784 k-points): 19 s on 16 vCPUs (AMD EPYC)."]}}